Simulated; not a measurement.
{"series": "Capture at the (+3/+2) level of Sc_Hf in monoclinic HfO₂, alone and with a neighbouring defect", "what_changes": "the neighbour", "about": "These values are gathered from the members' own records, and the series may have further members that aren't given here. A pair of members is compared in the methods that have both. The methods disagree on it if two put it in opposite orders, each by more than any stated margin, and it's otherwise too close to tell if one is within that margin. Signs are counted likewise. A percentage is null where the mean size is within the margin. Agreement between methods doesn't show that they're right.", "quantities": [{"quantity": "the level above the valence band, in eV", "methods_and_checks": ["DFT, in supercells of 120 to 224 sites, with the screened hybrid HSE06, r²SCAN with 1/ε∞ of exact exchange (DD-r²SCAN), the middle-range hybrid HISS and plain r²SCAN. Each has its own band edges and its own curves, along the line between the two charges' minima. A small v is a vacancy. HSE06's levels passed their lab check, missing 55 measured ones, mostly in Si, Ge and GaN, by 0.13 eV on average (10% of the gap), while HISS's and r²SCAN's failed it. HSE06's differences within a host missed by 0.14 eV, nearly their own mean size, its only three in oxides were about 0.4 eV too shallow, and no gate oxide or silicon nitride was checked."], "members": [{"member": "C_O–Sc_Hf", "note": "It lies on site 2 of O's 2 kinds (3 Hf at a mean 2.08 Å in the crystal). Its own record has further notes. In C_O–Sc_Hf(+3), C has left its site. In C_O–Sc_Hf(+2), C has left its site.", "HSE06": 2.73, "DD-r²SCAN": 3.07, "HISS": 3.23, "r²SCAN": 1.9}, {"member": "S_O–Sc_Hf", "note": "It lies on site 2 of O's 2 kinds (3 Hf at a mean 2.08 Å in the crystal). +2 is never the stable charge. Its own record has further notes. In S_O–Sc_Hf(+3), S has left its site. In S_O–Sc_Hf(+2), S has left its site.", "HSE06": 2.14, "DD-r²SCAN": 2.48, "HISS": 2.73, "r²SCAN": 1.17}], "agreement": {"margin": 0.03, "all methods": {"on_each_member's_sign": {"agree": 2, "disagree": 0}, "on_each_pair's_order": {"disagree": 0}}, "DD-r²SCAN against HSE06": {"on_each_member's_sign": {"agree": 2, "disagree": 0}, "on_each_pair's_order": {"disagree": 0}, "mean_difference": 0.34, "mean_absolute_difference_as_percent_of_the_mean_size": 14.0, "mean_absolute_difference_in_changes_between_members_as_percent_of_their_mean_size": 0.0}, "HISS against HSE06": {"on_each_member's_sign": {"agree": 2, "disagree": 0}, "on_each_pair's_order": {"disagree": 0}, "mean_difference": 0.545, "mean_absolute_difference_as_percent_of_the_mean_size": 22.4, "mean_absolute_difference_in_changes_between_members_as_percent_of_their_mean_size": 15.3}, "r²SCAN against HSE06": {"on_each_member's_sign": {"agree": 2, "disagree": 0}, "on_each_pair's_order": {"disagree": 0}, "mean_absolute_difference_as_percent_of_the_mean_size": 37.0, "mean_absolute_difference_in_changes_between_members_as_percent_of_their_mean_size": 23.7}}}, {"quantity": "the mean of the two charges' relaxation energies, in eV", "methods_and_checks": ["DFT, in supercells of 120 to 224 sites, with the screened hybrid HSE06, r²SCAN with 1/ε∞ of exact exchange (DD-r²SCAN), the middle-range hybrid HISS and plain r²SCAN. Each has its own band edges and its own curves, along the line between the two charges' minima. A small v is a vacancy. These missed their lab check: 20 in HSE06, mostly in GaN, were too large by 0.17 eV on average (53% of their mean), as an offset and not a factor, though changes within a host were good to 28%."], "members": [{"member": "C_O–Sc_Hf", "note": "It lies on site 2 of O's 2 kinds (3 Hf at a mean 2.08 Å in the crystal). Its own record has further notes. In C_O–Sc_Hf(+3), C has left its site. In C_O–Sc_Hf(+2), C has left its site.", "HSE06": 1.6, "DD-r²SCAN": 1.67, "HISS": 1.75, "r²SCAN": 1.48}, {"member": "S_O–Sc_Hf", "note": "It lies on site 2 of O's 2 kinds (3 Hf at a mean 2.08 Å in the crystal). +2 is never the stable charge. Its own record has further notes. In S_O–Sc_Hf(+3), S has left its site. In S_O–Sc_Hf(+2), S has left its site. r²SCAN's rests on an extended curve.", "HSE06": 2.36, "DD-r²SCAN": 2.48, "HISS": 2.69, "r²SCAN": 2.12}], "agreement": {"margin": 0.03, "all methods": {"on_each_member's_sign": {"agree": 2, "disagree": 0}, "on_each_pair's_order": {"disagree": 0}}, "DD-r²SCAN against HSE06": {"on_each_member's_sign": {"agree": 2, "disagree": 0}, "on_each_pair's_order": {"disagree": 0}, "mean_difference": 0.095, "mean_absolute_difference_as_percent_of_the_mean_size": 4.8, "mean_absolute_difference_in_changes_between_members_as_percent_of_their_mean_size": 6.6}, "HISS against HSE06": {"on_each_member's_sign": {"agree": 2, "disagree": 0}, "on_each_pair's_order": {"disagree": 0}, "mean_difference": 0.24, "mean_absolute_difference_as_percent_of_the_mean_size": 12.1, "mean_absolute_difference_in_changes_between_members_as_percent_of_their_mean_size": 23.7}, "r²SCAN against HSE06": {"on_each_member's_sign": {"agree": 2, "disagree": 0}, "on_each_pair's_order": {"disagree": 0}, "mean_difference": -0.18, "mean_absolute_difference_as_percent_of_the_mean_size": 9.1, "mean_absolute_difference_in_changes_between_members_as_percent_of_their_mean_size": 15.8}}}, {"quantity": "the classical barrier to capturing an electron, in eV, where the level is in the gap and the curves give one under 2.5", "methods_and_checks": ["DFT, in supercells of 120 to 224 sites, with the screened hybrid HSE06, r²SCAN with 1/ε∞ of exact exchange (DD-r²SCAN), the middle-range hybrid HISS and plain r²SCAN. Each has its own band edges and its own curves, along the line between the two charges' minima. A small v is a vacancy. These missed their lab check: half of 16 in HSE06 were 0.12 to 2.3 eV where the measured activation energy is under 0.09, so a high one doesn't show that the real capture is slow."], "members": [{"member": "C_O–Sc_Hf", "note": "It lies on site 2 of O's 2 kinds (3 Hf at a mean 2.08 Å in the crystal). Its own record has further notes. In C_O–Sc_Hf(+3), C has left its site. In C_O–Sc_Hf(+2), C has left its site. HSE06's, DD-r²SCAN's, HISS's and r²SCAN's rest on an extended curve."}, {"member": "S_O–Sc_Hf", "note": "It lies on site 2 of O's 2 kinds (3 Hf at a mean 2.08 Å in the crystal). +2 is never the stable charge. Its own record has further notes. In S_O–Sc_Hf(+3), S has left its site. In S_O–Sc_Hf(+2), S has left its site. In DD-r²SCAN and HISS the carrier moves to other atoms on the way to the conduction band, and the curves follow it."}]}, {"quantity": "the classical barrier to capturing a hole, in eV, where the level is in the gap and the curves give one under 2.5", "methods_and_checks": ["DFT, in supercells of 120 to 224 sites, with the screened hybrid HSE06, r²SCAN with 1/ε∞ of exact exchange (DD-r²SCAN), the middle-range hybrid HISS and plain r²SCAN. Each has its own band edges and its own curves, along the line between the two charges' minima. A small v is a vacancy. These missed their lab check: half of 16 in HSE06 were 0.12 to 2.3 eV where the measured activation energy is under 0.09, so a high one doesn't show that the real capture is slow."], "members": [{"member": "C_O–Sc_Hf", "note": "It lies on site 2 of O's 2 kinds (3 Hf at a mean 2.08 Å in the crystal). Its own record has further notes. In C_O–Sc_Hf(+3), C has left its site. In C_O–Sc_Hf(+2), C has left its site.", "r²SCAN": 0.05}, {"member": "S_O–Sc_Hf", "note": "It lies on site 2 of O's 2 kinds (3 Hf at a mean 2.08 Å in the crystal). +2 is never the stable charge. Its own record has further notes. In S_O–Sc_Hf(+3), S has left its site. In S_O–Sc_Hf(+2), S has left its site.", "HSE06": 0.04, "DD-r²SCAN": 0.0, "HISS": 0.01}]}]}